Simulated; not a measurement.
{"property": "adsorption energy beyond DFT", "adsorbate": "SiH4", "adsorbate_name": "silane", "adsorbate_formula": "H4Si", "surface": "bare α-Al₂O₃(0001)", "series": ["Adsorption of the hydrides of Si, P, S and Cl on bare α-Al₂O₃(0001), changing the element", "Adsorption of the chlorosilanes on bare α-Al₂O₃(0001), changing the number of Cl", "Adsorption of the methylsilanes on bare α-Al₂O₃(0001), changing the number of methyl groups", "Adsorption of the dimethylaminosilanes on bare α-Al₂O₃(0001), changing the number of amino groups", "Adsorption of SiHx on bare α-Al₂O₃(0001), changing the number of H", "Adsorption of the compounds SiX4 on bare α-Al₂O₃(0001), changing the ligands", "Adsorption of the compounds MH4 on bare α-Al₂O₃(0001), changing the central atom M", "Adsorption of SiH4 on bare oxides, changing the oxide", "Adsorption of SiH4 on bare Al₂O₃, changing its form and face", "Adsorption of SiH4 on α-Al₂O₃(0001), changing how the surface is ended"], "definition": "The energy of the slab with one adsorbate, less those of the relaxed clean slab and the free adsorbate, so that a negative one means binding. It has no zero-point, thermal or spin–orbit term.", "slab": "The slab was cut from the bulk crystal, with 4 Al–O₃–Al layers, of which the lowest is held. Its back is bare and relaxed. Its cell has 56 Al and 84 O, and one adsorbate on one side, which is 0.73 per nm².", "structures": "A value beyond DFT is from single points on r²SCAN+rVV10's lattice and structures, and not at its own minimum. The structure with the adsorbate is the lowest found in which it stays whole, from poses that learned potentials proposed. Its H is near enough to the surface's Al for a long or partial bond.", "methods": {"RPA": "Exact exchange and the RPA's correlation on PBEsol's orbitals, with PAW, cutoffs of 570 eV for the orbitals and 200 eV for the response, and the DFT code's own corrections for that cutoff and for the mesh. It takes the whole slab, without spin, in a cell 22 Å high, with the Γ point, and the free adsorbate in a box. rSE adds renormalised single excitations.", "the functionals": "Plane-wave PAW DFT, with a dipole correction and Gaussian smearing of 0.01 eV, extrapolated to none. r²SCAN+rVV10 relaxed the slabs at a cutoff of 570 eV with the Γ point. rev-vdW-DF2, RPBE-D3, HSE06-D3 and ωB97M-V are self-consistent single points on those structures, at 510 eV (570 for ωB97M-V). D3 is the dftd3 library's, with zero damping for RPBE and Becke–Johnson damping for HSE06. The free adsorbate is in a box, at Γ. The DFT code's cutoffs are the middle of a smooth edge, and its single points have its search for lower electronic states. The slab's runs have no spin, and that with the adsorbate was tested for a magnetic state."}, "known_errors": {"beyond DFT": "This sort of face and adsorbate is unchecked against measurements. Against 25 measured energies of small molecules on bare MgO, TiO₂ and ZnO, RPA+rSE erred by 0.15 eV (24%) on average, nearly all by binding too strongly, which met our marks; RPA erred by 0.09 eV (15%) on average, which met our marks; r²SCAN+rVV10 erred by 0.12 eV (20%) in the same cases. In 76 adsorptions on covalent faces, mostly weak ones (with a median of 0.4 eV), correcting a cluster to CCSD(T) moved RPA+rSE by 0.03 eV (6%) on average, and the RPA alone lay 0.09 eV (17%) from the result. In tests of convergence alone, a finer mesh or a higher response cutoff moved the RPA by 0.01 eV (1%) on average.", "the functionals": "Against 25 measured energies of small molecules on bare MgO, TiO₂ and ZnO, r²SCAN+rVV10 passed our check. It missed them by 0.12 eV on average (20% of their mean), always binding too strongly, and changes between like cases by 0.08 eV (23%). The other methods' errors in the energies were 9% in rev-vdW-DF2, 17% in RPBE-D3, 24% in HSE06-D3 and 19% in ωB97M-V. None of those adsorbates had Si, so this case counts as unchecked. In 76 adsorptions of molecules on silicon and, less often, its oxide and nitride, mostly weak ones, the mean differences from our values corrected to CCSD(T) were 8% (0.05 eV) for r²SCAN+rVV10, 10% for rev-vdW-DF2, 12% for ωB97M-V, 15% for RPBE-D3 and 17% for HSE06-D3. In 70 random cases, two searches that were at least as thorough as this one differed by over 0.05 eV in five (by up to 1.2 eV, or about 50%), and in a sixth only one of them found a minimum with the molecule whole. So a lower structure is missed in a few per cent or more. In 25 cases, 1.3 to 2 times the area moved the energy by 0.02 eV on average (1%), and 0.19 at most. In 27 cases on nine crystalline faces, a slab half as thick again moved it by 0.01 eV on average (1%) and 0.08 at most, but on rutile TiO₂(110) the thickness moved it by up to 0.3 eV (12%)."}, "notes": ["In r²SCAN+rVV10 the search also met a lower product of a reaction, so the whole adsorbate is at best metastable."], "adsorption_energy_eV": {"RPA+rSE": -0.52, "RPA": -0.38, "r²SCAN+rVV10": -0.54, "rev-vdW-DF2": -0.48, "RPBE-D3": -0.49, "HSE06-D3": -0.64, "ωB97M-V": -0.53}, "agreement": "All the methods agree on the sign.", "parts_of_RPA+rSE_eV": {"without_correlation": 0.2, "RPA_correlation": -0.58, "single_excitations": -0.14}, "structure": {"about": "In Å, from the slab's nearest atom, with z along the outward normal.", "cell_ang": [[12.576, 0.0, 0.0], [-6.288, 10.891, 0.0], [0.0, 0.0, 24.0]], "adsorbate": ["Si 1.41 -0.58 2.54", "H 1.59 -1.99 2.18", "H 0.15 -0.05 1.88", "H 2.54 0.31 2.19", "H 1.04 -0.43 3.97"], "nearest_atoms_of_the_slab": ["Al 0.00 0.00 0.00", "O 1.56 -0.59 -0.34", "O -0.27 1.64 -0.34", "O -1.28 -1.06 -0.34", "O 0.63 -3.01 -0.33", "O 4.21 0.10 -0.34", "O 3.19 -2.62 -0.33", "O 2.30 2.03 -0.33", "Al 2.69 0.51 -1.21", "Al 4.50 -1.56 -0.25", "Al 0.90 -4.67 -0.23", "Al 1.79 -2.07 -1.49", "Al 3.60 3.11 -0.22"]}, "run_times": ["the RPA on PBEsol's orbitals, in the DFT code, 2 runs (140 to 145 atoms): 59 to 66 s each on one H200.", "the RPA on PBEsol's orbitals, for the free adsorbate, in the DFT code (5 atoms): 13 s on one H200."]}